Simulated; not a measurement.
{"formula": "Mg4Sc3S8", "space_group": "C2/m", "property": "electric field gradients and quadrupole couplings", "method": {"name": "r²SCAN", "program": "dft", "known_error": "In our tests on 74 crystals, 83 quadrupole couplings of various elements lay typically 10% from the measured ones, and within 25% four times in five, though small ones can be far off."}, "notes": ["The gradients are for atoms at rest. Vzz is the tensor's principal value of largest size. A coupling is the size of eQVzz/h, for the isotope's tabulated quadrupole moment Q (Stone, IAEA, INDC(NDS)-0833, 2021). A site's number counts its element's sites in the structure's order."], "caution": "Some of these results are doubtful; see the notes after them.", "values": {"sites": {"Mg1": {"Vzz_1e21_V_per_m2": -0.45, "asymmetry": 0.71, "isotope": "25Mg", "quadrupole_coupling_size_MHz": 2.16, "highest_NQR_line_MHz": 0.599}, "Mg2": {"Vzz_1e21_V_per_m2": -0.53, "asymmetry": 0.87, "isotope": "25Mg", "quadrupole_coupling_size_MHz": 2.57, "highest_NQR_line_MHz": 0.696}, "Mg3": {"Vzz_1e21_V_per_m2": 0.45, "asymmetry": 0.83, "isotope": "25Mg", "quadrupole_coupling_size_MHz": 2.17, "highest_NQR_line_MHz": 0.59}, "Sc1": {"Vzz_1e21_V_per_m2": 0.97, "asymmetry": 0.06, "Vzz_axis": "along b (towards a neighbouring S)", "isotope": "45Sc", "quadrupole_coupling_size_MHz": 5.18, "highest_NQR_line_MHz": 1.11}, "Sc2": {"Vzz_1e21_V_per_m2": 0.98, "asymmetry": 0.58, "Vzz_axis": "towards a neighbouring S", "isotope": "45Sc", "quadrupole_coupling_size_MHz": 5.2, "highest_NQR_line_MHz": 1.07}, "S1": {"Vzz_1e21_V_per_m2": 0.32, "asymmetry": 0.98, "isotope": "33S", "quadrupole_coupling_size_MHz": 0.537, "highest_NQR_line_MHz": 0.309}, "S2": {"Vzz_1e21_V_per_m2": -4.02, "asymmetry": 0.21, "isotope": "33S", "quadrupole_coupling_size_MHz": 6.74, "highest_NQR_line_MHz": 3.4}, "S3": {"Vzz_1e21_V_per_m2": -3.96, "asymmetry": 0.14, "isotope": "33S", "quadrupole_coupling_size_MHz": 6.65, "highest_NQR_line_MHz": 3.33}, "S4": {"Vzz_1e21_V_per_m2": -4.26, "asymmetry": 0.13, "isotope": "33S", "quadrupole_coupling_size_MHz": 7.15, "highest_NQR_line_MHz": 3.58}}}, "structure": {"cell": {"a": 10.362, "b": 10.382, "c": 7.351, "beta": 134.73}, "sites": [["Mg", "2a", 0, 0, 0], ["Mg", "2d", 0, 0.5, 0.5], ["Mg", "4e", 0.25, 0.25, 0], ["Sc", "2b", 0, 0.5, 0], ["Sc", "4f", 0.25, 0.25, 0.5], ["S", "4g", 0, 0.249, 0], ["S", "4h", 0, 0.2528, 0.5], ["S", "4i", 0.2499, 0, 0.5], ["S", "4i", 0.2569, 0, 0.0128]], "relaxed_in": "r²SCAN", "starting_structure": "a calculated one from the Alexandria database"}, "ground_state": {"method": "r²SCAN", "program": "dft", "energy_above_hull_meV_per_atom": 61, "magnetic_order": "none"}, "notes_on_the_results": {"notes": ["At Sc2, a coarser mesh of k-points changes the gradient by 6%.", "At Mg1, Mg2, Mg3, S1, S2, S3 and S4, a coarser mesh of k-points may change the gradient by up to a quarter, or by 0.04 × 10²¹ V/m² where it is small.", "Where the asymmetry is near 1, Vzz's sign and axis say little."]}, "run_times": {"this_property": ["r²SCAN single point with electric field gradients, 2 runs (15 atoms): 11 s (300 k-points) and 23 s (9×9×9 k-mesh) on 16 vCPUs."]}}